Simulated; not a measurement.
{"property": "adsorption energy", "adsorbate": "Cr(acac)3", "adsorbate_name": "tris(acetylacetonato)chromium", "adsorbate_formula": "C15H21CrO6", "surface": "α-cristobalite SiO₂(101) with 4.9 single silanols per nm²", "series": ["Adsorption of compounds of Cr on α-cristobalite SiO₂(101) with 4.9 single silanols per nm², changing the ligands", "Adsorption of the compounds M(acac)3 on α-cristobalite SiO₂(101) with 4.9 single silanols per nm², changing the central atom M", "Adsorption of Cr(acac)3 on the metals, nitrides and oxides that meet in selective deposition, changing the surface"], "definition": "The energy of the slab with one adsorbate, less those of the relaxed clean slab and the free adsorbate, so that a negative one means binding. It has no zero-point, thermal or spin–orbit term.", "method": "Plane-wave PAW DFT, with a dipole correction and Gaussian smearing of 0.01 eV, extrapolated to none. r²SCAN+rVV10 relaxed the slabs at a cutoff of 570 eV with the Γ point. rev-vdW-DF2, RPBE-D3, HSE06-D3 and ωB97M-V are self-consistent single points on those structures, at 510 eV (570 for ωB97M-V). D3 is the dftd3 library's, with zero damping for RPBE and Becke–Johnson damping for HSE06. The free adsorbate is in a box, at Γ, relaxed from a conformer that the learned potential OrbMol chose. The DFT code's cutoffs are the middle of a smooth edge, and its single points have its search for lower electronic states. Its runs with the adsorbate are spin-polarised, with the total moment held.", "slab": "The slab was cut from the bulk crystal, with two sheets of tetrahedra. Its lowest layers are held at the bulk's places, and their cut bonds are capped with H. Its top was annealed with the learned potential PET-MAD-S 1.6, and r²SCAN+rVV10 then chose among several forms. Its cell has 64 O, 32 Si and 16 H, and one adsorbate on one side, which is 0.61 per nm².", "search": "The learned potential PET-MAD with D3 and another learned potential proposed poses from 240 starts and 62 further moves. DFT took a few steps in 10 trials, and went on to relax 3. The search was for the whole molecule, and didn't look for its reactions, whose products may lie much lower. Starts were put in contact, so a barrier may lie between the gas and a structure here.", "known_errors": "Against 14 measured energies of small molecules on hydroxylated silica, r²SCAN+rVV10 failed our check. It missed them by 0.51 eV on average (95% of their mean), mostly binding too strongly, and changes between like cases by 0.30 eV (326%). The other methods' errors in the energies were 83% in rev-vdW-DF2, 78% in RPBE-D3, 101% in HSE06-D3 and 93% in ωB97M-V. All but one of those cases set a powder against the best site of a small patch of glass, which has deep hollows and strained Si. They leave out additions across a Si–O bond, by a rule made after the first results. On quartz, the one crystal, r²SCAN+rVV10's error was 5%. None of those adsorbates had Cr. In 76 adsorptions of molecules on silicon and, less often, its oxide and nitride, mostly weak ones, the mean differences from our values corrected to CCSD(T) were 8% (0.05 eV) for r²SCAN+rVV10, 10% for rev-vdW-DF2, 12% for ωB97M-V, 15% for RPBE-D3 and 17% for HSE06-D3. In 70 random cases, two searches that were at least as thorough as this one differed by over 0.05 eV in five (by up to 1.2 eV, or about 50%), and in a sixth only one of them found a minimum with the molecule whole. So a lower structure is missed in a few per cent or more. In 25 cases, 1.3 to 2 times the area moved the energy by 0.02 eV on average (1%), and 0.19 at most. In 27 cases on nine crystalline faces, a slab half as thick again moved it by 0.01 eV on average (1%) and 0.08 at most, but on rutile TiO₂(110) the thickness moved it by up to 0.3 eV (12%).", "adsorption_energy_eV": {"r²SCAN+rVV10": -1.49, "rev-vdW-DF2": -1.29, "RPBE-D3": -1.24, "HSE06-D3": -1.49, "ωB97M-V": -1.53}, "agreement": "The 5 functionals agree on the sign. They span 0.29 eV, or 19% of r²SCAN+rVV10's value.", "log10_of_the_desorption_rate_per_s": {"about": "Only an estimate, which takes the binding energy for the barrier. Its prefactor of 1e16 per second is assumed, and could be off by two or three powers of ten. Each 0.1 eV of error in the energy is about another, and r²SCAN+rVV10 mostly binds too strongly, so the true rate is probably higher, and may lie outside the range. A reaction may come first.", "150 °C": {"r²SCAN+rVV10": -2, "range_over_the_functionals": [-2, 1]}, "300 °C": {"r²SCAN+rVV10": 3, "range_over_the_functionals": [3, 5]}}, "in_r²SCAN+rVV10": {"geometry": {"about": "A bond here is a distance within 0.4 Å of the sum of two covalent radii, or 0.3 Å with H.", "binding": "No atom of it is within bonding distance of the surface. It accepts 2 hydrogen bonds.", "hydrogen_bonds_ang": [{"surface O–H···O": 1.75}, {"surface O–H···O": 1.83}], "height_of_its_lowest_C_over_the_outermost_O_ang": 0.93, "its_most_changed_bonds_free_and_adsorbed_ang": {"Cr–O": [[1.956, 1.977], [1.955, 1.972], [1.955, 1.94], [1.955, 1.947]], "C–O": [[1.27, 1.289], [1.27, 1.289], [1.27, 1.278], [1.27, 1.274]]}, "largest_move_in_the_slab_but_for_H_ang": {"O": 0.36}, "shortest_distance_to_its_periodic_images_ang": 4.4}, "parts_of_the_energy_eV": {"straining_the_slab": 0.29, "straining_the_adsorbate": 0.11, "between_its_periodic_images_without_the_slab": -0.02, "joining_the_two_in_those_shapes": -1.87}, "rVV10's_term_within_the_whole_eV": -0.65, "bader_charges_e": {"net_on_the_adsorbate's_atoms": 0.07, "at_its_closest_bonds_before_and_after": {"surface H (which had bonds to 1 O)": [0.62, 0.66], "adsorbate O (which had bonds to 1 C and 1 Cr)": [-1.21, -1.23]}}, "dipole_of_the_free_adsorbate_debye": 0.04, "shift_of_the_vacuum_level_on_adsorption_eV": -0.79, "moments_muB": {"free_adsorbate": 3.0, "clean_slab": 0.0, "slab_with_the_adsorbate": 3.0, "of_which_on_the_adsorbate_by_hirshfeld": 3.01}, "other_relaxed_structures": [{"binding": "No atom of it is within bonding distance of the surface. It accepts 2 hydrogen bonds.", "energy_from_the_same_zero_eV": -1.45}], "structure": {"about": "In Å, from the slab's nearest atom, with z along the outward normal.", "cell_ang": [[12.857, 0.0, 0.0], [-2.052, 12.692, 0.0], [0.0, 0.0, 32.0]], "adsorbate": ["Cr 0.87 1.06 2.76", "C -1.50 -1.69 4.91", "C -1.16 -0.61 3.93", "O 0.02 -0.13 4.04", "C -2.10 -0.19 2.99", "C -1.93 0.89 2.12", "C -3.05 1.31 1.23", "O -0.86 1.58 2.01", "H -0.78 -2.51 4.80", "H -2.51 -2.08 4.77", "H -1.39 -1.30 5.92", "H -3.06 -0.69 2.98", "H -2.69 1.33 0.20", "H -3.91 0.65 1.29", "H -3.36 2.32 1.49", "C 4.44 -0.92 3.91", "C 3.11 -0.69 3.25", "O 2.63 0.48 3.38", "C 2.51 -1.74 2.53", "C 1.40 -1.58 1.71", "C 0.79 -2.75 1.01", "O 0.82 -0.45 1.48", "H 4.41 -0.54 4.93", "H 4.73 -1.97 3.90", "H 5.20 -0.34 3.37", "H 2.97 -2.71 2.57", "H 1.41 -3.64 1.07", "H -0.18 -2.96 1.48", "H 0.59 -2.51 -0.03", "C 3.02 4.02 0.56", "C 2.21 3.41 1.65", "O 1.79 2.21 1.44", "C 1.96 4.14 2.81", "C 1.28 3.66 3.94", "C 1.06 4.56 5.12", "O 0.81 2.49 4.06", "H 2.51 3.91 -0.40", "H 3.24 5.07 0.73", "H 3.97 3.48 0.48", "H 2.33 5.16 2.85", "H 1.51 5.54 4.98", "H 1.48 4.09 6.01", "H -0.01 4.67 5.29"], "nearest_atoms_of_the_slab": ["H 0.00 0.00 0.00", "H 2.67 1.10 0.29", "O 0.34 -1.69 -2.26", "H -3.05 3.65 -0.50", "O 2.06 2.21 -2.21", "H -0.42 3.06 -0.01", "O -3.33 1.53 -2.34", "O 4.65 2.32 -1.78", "O -0.41 0.42 -0.79", "O 0.86 5.48 -1.75", "O -0.79 -4.06 -1.77", "O -3.96 3.65 -0.84", "O 5.00 6.68 -0.71", "O 3.15 0.59 -0.39", "Si 0.23 -3.24 -2.73", "H 3.30 -1.90 -0.57", "O 3.48 -2.84 -0.73", "O 3.36 5.67 -2.52", "Si 3.36 1.33 -1.81", "O 1.71 -3.85 -2.55", "O -0.82 3.87 -0.36", "Si -4.17 2.91 -2.28", "Si -0.49 -0.30 -2.23", "Si -0.42 4.49 -1.81", "Si -3.47 -0.03 -2.75", "Si 1.89 6.29 -2.71", "O -4.49 -0.79 -1.75", "H 5.87 6.93 -0.40"]}}, "orbital_levels_from_the_vacuum_eV": {"about": "A thin slab's edges differ from a thick crystal's, and may be those of either face. An empty level within 1.2 eV of the vacuum is left out.", "r²SCAN+rVV10": {"clean_slab_over_the_whole_zone": {"highest_filled": -8.31, "lowest_empty": -1.59}, "free_adsorbate": {"highest_filled": -4.84, "lowest_empty": -2.29}, "with_the_adsorbate_on_the_mesh": {"highest_filled": -5.04, "lowest_empty": -2.58, "shares_of_those_on_the_adsorbate": [0.99, 0.99]}}, "HSE06": {"clean_slab_over_the_whole_zone": {"highest_filled": -9.17, "lowest_empty": -1.4}, "free_adsorbate": {"highest_filled": -5.78, "lowest_empty": -1.91}, "with_the_adsorbate_on_the_mesh": {"highest_filled": -5.93, "lowest_empty": -2.18, "shares_of_those_on_the_adsorbate": [0.99, 0.99]}}}, "runs_below": "They are those on the slab with its adsorbate, and any that ran out of memory. The references' had like inputs, and are left out with their warnings. The first steps were stopped after six on purpose, which the DFT code can call a failure.", "run_times": ["relaxations with a learned potential, and not DFT (155 atoms): 81 s on one shared H100.", "search for poses with the learned potential PET-MAD-S 1.6.0 and D3 (155 atoms): 3,678 s on 16 vCPUs (AMD EPYC).", "r²SCAN+rVV10 first steps from several poses in the DFT code, 3 runs (155 atoms): 586 to 1,130 s each on 8 vCPUs (AMD EPYC).", "r²SCAN+rVV10 relaxation, 3 runs (155 atoms): 108 to 902 s each on 8 vCPUs (AMD EPYC).", "run in the DFT code that needed more memory: 330 s on 8 vCPUs (AMD EPYC).", "r²SCAN+rVV10 single point (155 atoms): 206 s on 16 vCPUs (AMD EPYC).", "r²SCAN+rVV10 single point (155 atoms): 357 s on 8 vCPUs (AMD EPYC).", "rev-vdW-DF2 and RPBE single points (155 atoms): 272 s on 8 vCPUs (AMD EPYC).", "HSE06 single point (155 atoms): 22 s on one H200.", "ωB97M-V single point (155 atoms): 67 s on one H200."]}